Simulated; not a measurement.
{"formula": "C18H10F8N2O2", "space_group": "C2/c", "property": "Bader charges", "method": {"name": "r²SCAN+rVV10, with Bader's analysis of the density", "program": "our DFT code", "known_error": "In our tests on over 100 crystals, our DFT code's and VASP's mean charges of an element differed by 0.01 e in the median, and by about 0.3 e at most, in perchlorates, where our DFT code's match a calculation with all the electrons."}, "notes": ["Sites are numbered by element in the order of the structure's list, and are given only where an element's atoms differ by 0.05 e or more.", "A Bader charge is not an oxidation state: in a salt it's usually smaller, and in an alloy it also counts how the atoms share the space.", "Our own script averages the atoms' charges, and gives any maximum of the density on a bond between two like atoms of a non-metal or metalloid to those atoms.", "The remaining notes are on the crystal's structure and ground state.", "In a crystal of molecules, the gap in r²SCAN+rVV10 was typically 35 to 45% narrower than by G₀W₀ in our tests."], "structure": {"cell": {"a": 29.765, "b": 8.431, "c": 6.553, "beta": 96.72}, "sites": [["C", "8f", 0.0443, 0.2448, 0.0597], ["C", "8f", 0.0663, 0.3776, 0.9953], ["C", "8f", 0.0688, 0.1322, 0.1801], ["C", "8f", 0.1122, 0.3991, 0.0477], ["C", "8f", 0.1147, 0.1545, 0.2354], ["C", "8f", 0.1369, 0.2858, 0.1693], ["C", "8f", 0.1856, 0.3127, 0.2478], ["C", "8f", 0.2057, 0.2758, 0.8918], ["C", "8f", 0.2371, 0.1477, 0.827], ["H", "8f", 0.1288, 0.5042, -0.0027], ["H", "8f", 0.1708, 0.2371, 0.8574], ["H", "8f", 0.2102, 0.3838, 0.8047], ["H", "8f", 0.2303, 0.0339, 0.898], ["H", "8f", 0.2321, 0.1368, 0.6607], ["O", "8f", 0.1956, 0.3399, 0.4326], ["N", "8f", 0.2159, 0.3099, 0.1104], ["F", "8f", 0.0002, 0.2245, 0.0072], ["F", "8f", 0.0416, 0.4857, 0.8832], ["F", "8f", 0.0484, 0.0027, 0.2393], ["F", "8f", 0.1375, 0.0424, 0.3505]], "relaxed_in": "r²SCAN+rVV10", "starting_structure": "a measured one from the Crystallography Open Database"}, "values": {"mean_charges_e": {"C": 0.53, "H": 0.08, "O": -1.23, "N": -1.28, "F": -0.67}, "charges_of_unlike_sites_e": {"C1": 0.66, "C2": 0.6, "C3": 0.65, "C4": 0.03, "C5": 0.57, "C6": 0.02, "C7": 1.55, "C8": 0.36, "C9": 0.34, "H1": 0.13, "H2": 0.07, "H3": 0.07, "H4": 0.04, "H5": 0.1}, "mean_basin_volumes_Å3": {"C": 8.2, "H": 5.9, "O": 17.0, "N": 11.1, "F": 15.4}}, "ground_state": {"method": "r²SCAN+rVV10", "program": "our DFT code", "energy_above_hull_meV_per_atom": 332, "magnetic_order": "none"}, "notes_on_the_results": {"notes": ["The basins leave out 5% of the cell, where the density is under 0.001 electrons per bohr³.", "The remaining notes are on the crystal's structure and ground state.", "Its volume ends 7% smaller than in the measured structure from which it began. The calculation leaves out thermal and zero-point expansion."]}, "run_times": {"this_property": ["Our DFT code, r²SCAN+rVV10 single point with Bader charges (80 atoms, 48 k-points): 35 s on 16 vCPUs (Intel Xeon)."]}}